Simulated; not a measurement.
{"formula": "Ba3Mg4Au4", "space_group": "Immm", "property": "relaxed structure and formation energy", "method": {"name": "r²SCAN", "program": "dft", "known_error": "On alloys and other crystals with few anions or none in our tests, it missed measured formation enthalpies by 0.05 eV per atom and volumes by 1.5% on average. Its competing phases and elements may have used any of our builds. Put on one zero, their energies agreed within 0.13 meV per atom in nine of ten, but about one magnetic run in fifty ended in another state."}, "notes": ["A learned potential took the relaxation's first steps, and DFT finished it. No distortion of lower symmetry was looked for, except any that an order of spins or orbitals brings, so the crystal may be unstable against one.", "The values with spin–orbit coupling rest on a further run, with no atom moved. All the others leave it out.", "The hull is built from a list of measured and predicted phases of these elements, in the same method. Most of those were relaxed by a learned potential and then loosely by DFT, which in a few left the potential's cell as it was.", "In our tests the cohesive energies of 22 transition metals missed by 0.4 eV per atom on average, and a compound carries its elements' errors in proportion.", "The states at the Fermi level are averaged over about 0.1 eV.", "A label such as Ba1 counts that element's sites, in the structure's order.", "The formation energy is relative to bcc Ba, hcp Mg and fcc Au.", "Our list of phases has no other structure of this formula, so none was compared."], "values": {"formation_energy_eV_per_atom": -0.614, "energy_above_hull_meV_per_atom": 4, "cohesive_energy_eV_per_atom": 3.04, "band_gap_eV": 0.0, "states_at_fermi_level_per_eV_per_atom": 0.52, "unenhanced_sommerfeld_coefficient_mJ_per_K2_per_mol_of_atoms": 1.23, "density_g_per_cm3": 7.2, "volume_Å3_per_atom": 27.19, "magnetic_order": "none", "formation_energy_with_spin_orbit_eV_per_atom": -0.622, "band_gap_with_spin_orbit_eV": 0.0, "states_at_fermi_level_with_spin_orbit_per_eV_per_atom": 0.5, "dimensions_of_bonding": 3, "is_polar": false, "nearest_neighbours_Å": {"Mg–Au": 2.84, "Ba–Au": 3.28}, "neighbours": {"Ba1": "6 Au (4 at 3.28 and 2 at 3.56 Å)", "Ba2": "6 Au (2 at 3.35 and 4 at 3.43 Å), 6 Mg (2 at 3.59 and 4 at 3.61 Å) and 1 Ba at 3.66 Å", "Mg": "4 Au (2 at 2.84, 1 at 2.96 and 1 at 3.04 Å), 3 Mg (1 at 3.20 and 2 at 3.30 Å) and 3 Ba (1 at 3.59 and 2 at 3.61 Å)", "Au1": "2 Mg at 2.96 Å (148° apart) and 6 Ba (2 at 3.28 and 4 at 3.43 Å)", "Au2": "6 Mg (4 at 2.84 and 2 at 3.04 Å) and 3 Ba (2 at 3.35 and 1 at 3.56 Å)"}, "shortest_distances_of_other_pairs_Å": {"Au–Au": 3.69}, "lowest_mixture_of_other_formulas": [{"formula": "BaMg4Au2", "space_group": "P4_2/mnm", "share_of_atoms": 0.636, "formation_energy_eV_per_atom": -0.519, "structure_is_from": "Alexandria"}, {"formula": "BaAu", "space_group": "Pnma", "share_of_atoms": 0.364, "formation_energy_eV_per_atom": -0.789, "structure_is_from": "the Materials Project"}], "energy_above_that_mixture_meV_per_atom": 4}, "structure": {"cell": {"a": 4.463, "b": 8.498, "c": 15.77}, "sites": [["Ba", "2a", 0, 0, 0], ["Ba", "4j", 0.5, 0, 0.3839], ["Mg", "8l", 0, 0.3116, 0.3195], ["Au", "4h", 0, 0.2171, 0.5], ["Au", "4i", 0, 0, 0.2255]], "relaxed_in": "r²SCAN", "before_relaxation": {"source": "a calculated one from the Alexandria database", "space_group": "Immm", "cell": {"a": 4.513, "b": 8.532, "c": 15.914}, "sites": [["Ba", "2a", 0, 0, 0], ["Ba", "4j", 0.5, 0, 0.3819], ["Mg", "8l", 0, 0.3114, 0.3214], ["Au", "4h", 0, 0.2118, 0.5], ["Au", "4i", 0, 0, 0.2237]]}}, "notes_on_the_results": {"notes": ["The relaxed crystal is itself among the listed phases, one from Alexandria.", "No lower state came from starting with parallel spins."]}, "run_times": {"relaxation_and_ground_state": ["The learned potential PET-MAD, first guess at the structure, which DFT may not use (11 atoms): 13 s on 4 vCPUs (AMD EPYC).", "r²SCAN single point, 5 runs (11 atoms): from 12 s (135 k-points, light settings) to 26 s (288 k-points) on 4 vCPUs (AMD EPYC), summing to 1.7 min.", "r²SCAN relaxation (11 atoms, 135 k-points, 5 steps): 10 s on 16 vCPUs (AMD EPYC).", "r²SCAN single point with band energies (11 atoms, 160 k-points, bands at 176 k-points): 18 s on 16 vCPUs (AMD EPYC).", "r²SCAN single point with density of states (11 atoms, 80 k-points, 640-point k-mesh for the density of states): 14 s on 16 vCPUs (AMD EPYC).", "r²SCAN+SOC single point with density of states (11 atoms, 80 k-points, 640-point k-mesh for the density of states): 49 s on 16 vCPUs (AMD EPYC).", "Together these used 32 vCPU-minutes."]}}